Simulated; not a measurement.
{"formula": "NaMnPuCl6", "space_group": "P-31c", "property": "magnetic ground state among collinear orders", "method": {"name": "r²SCAN+U+rVV10 (U = 1.7 eV on Mn)", "program": "dft", "known_error": "On oxides and halides with a U in our tests, it told rightly whether a magnet has a net moment or is an antiferromagnet in 158 of 184, missed measured ordered moments by 0.3 μB on average, and gave an order to 10 of 11 that really have none."}, "notes": ["The moments are spins alone, and a site's is that within a sphere whose radius is about 0.4 of its atom's shortest bond.", "The values with spin–orbit coupling rest on a further run, with no atom moved and the spins started along c. All the others leave it out. A small change in an actinide's spin doesn't show that the coupling matters little.", "A partly filled 5f shell has several states in r²SCAN, and a calculation can end in one that is up to 0.1 eV per atom above the lowest, with another gap and another ranking of the magnetic orders.", "The moments on plutonium are the spins alone, without the orbital moment, which opposes the spin and is usually as large or larger. The real moments on plutonium, and their order, may be quite different, or they may vanish. With five 5f electrons plutonium's real moment is about 1 μB at most, and with six it is zero, so a larger spin here doesn't mean a larger real moment.", "r²SCAN puts the filled 5f levels of plutonium too high and the empty ones too low, so the real gap may be much wider than r²SCAN's, as it was by 1.5 to 2 eV in our tests of three dioxides.", "With spin–orbit coupling a gap in r²SCAN+U+rVV10 is usually too narrow, so it needn't be nearer the real one than the gap without."], "caution": "Some of these results are doubtful; see the notes after them.", "values": {"magnetic_order": "antiferromagnetic", "kind_of_order_is_decided_in_this_method": true, "net_moment_μB_per_formula_unit": 0.0, "site_moments_μB": {"Mn": [4.49, -4.49], "Pu": [4.7, -4.7], "Cl": [0.04, -0.04]}, "with_spin_orbit": {"sizes_of_spin_moments_μB": {"Mn": 4.49, "Pu": 4.54}}, "without_it_on_the_same_k_points": {"sizes_of_spin_moments_μB": {"Mn": 4.49, "Pu": 4.7}}, "list_of_orders_from_another_structure_or_filling": [{"order": "spins opposed in 2/3 of the Mn–Pu pairs at 3.91 Å and none at 5.93 Å", "energy_meV_per_magnetic_atom": -142}, {"order": "spins opposed in 2/3 of the Mn–Pu pairs at 3.91 Å and all at 5.93 Å", "energy_meV_per_magnetic_atom": -142}, {"order": "spins opposed in 2/3 of the Mn–Pu pairs at 3.91 Å and half at 5.93 Å", "energy_meV_per_magnetic_atom": -141}, {"order": "spins opposed in 1/3 of the Mn–Pu pairs at 3.91 Å and all at 5.93 Å", "energy_meV_per_magnetic_atom": -139}, {"order": "the ground state's order (spins opposed in all of the Mn–Pu pairs at 3.91 Å and none at 5.93 Å)", "energy_meV_per_magnetic_atom": -10.9}, {"order": "Mn opposed to Pu (spins opposed in all of the Mn–Pu pairs at 3.91 Å and all at 5.93 Å)", "energy_meV_per_magnetic_atom": -10.5}, {"order": "parallel spins", "energy_meV_per_magnetic_atom": 0}]}, "structure": {"cell": {"a": 6.728, "c": 11.954}, "sites": [["Na", "2b", 0, 0, 0], ["Mn", "2c", "1/3", "2/3", 0.25], ["Pu", "2d", "2/3", "1/3", 0.25], ["Cl", "12i", 0.0211, 0.3587, 0.1284]], "relaxed_in": "r²SCAN+U+rVV10 (U = 1.7 eV on Mn)", "starting_structure": "a calculated one from the Alexandria database"}, "ground_state": {"method": "r²SCAN+U+rVV10", "program": "dft", "energy_above_hull_meV_per_atom": 36}, "notes_on_the_results": {"notes": ["By their coarse meshes of k-points, the list's energies can be several meV off.", "Spins are opposed in all of the Mn–Pu pairs at 3.88 Å. The spins form alternating (100) layers, 1.9 to 3.9 Å apart.", "This is the lowest state found from 18 collinear starts. The list's distances and energies, per Mn or Pu atom, are from rougher runs with fewer k-points, on the structure to which parallel spins first relaxed. With the two compared states relaxed and with the full k-points, this state lies 9.6 meV per Mn or Pu atom below parallel spins. The order that is lowest in the list ends 3.1 meV per Mn or Pu atom above this one. The list leaves out further states, from −139 up. In the list, the states at −10.9, −10.5 and 0 are metals.", "The starting structure's symmetry leaves electrons in a partly filled degenerate level, which this order's lower symmetry splits. Parallel spins weren't found with the same distortion, so the small difference between the two may hold more than a coupling of the spins.", "A distortion to a lower symmetry strains the crystal by up to 0.8% and shifts atoms by up to 0.02 Å, which is averaged out in the structure that is given.", "The list is from before parallel spins gained 139 meV per Mn or Pu atom, so its differences hold much of that gain, and aren't couplings of the spins."]}}